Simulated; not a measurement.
{"formula": "Sr3P14", "space_group": "P2_1/c", "property": "surface energy and band edges", "of": {"face": "(0 0 1)", "terminations": ["Sr, with P at 0.48 Å beneath it as cut", "P, with Sr at 0.64 Å beneath it as cut"]}, "method": {"name": "r²SCAN on a slab", "program": "dft"}, "notes": ["The slab's two sides differ, so its energy and stress are their means, and any pair of numbers is in the order of the terminations.", "The slab is bare and stoichiometric. A learned potential (PET-OMat) chose its cut.", "The remaining notes are on the crystal's structure and ground state.", "The gap in r²SCAN is typically 20 to 30% too narrow, by our tests."], "caution": "Some of these results are doubtful; see the notes after them.", "structure": {"cell": {"a": 6.386, "b": 12.804, "c": 11.782, "beta": 122.72}, "sites": [["Sr", "2a", 0, 0, 0], ["Sr", "4e", 0.1954, 0.1578, 0.3872], ["P", "4e", 0.0273, 0.1472, 0.6461], ["P", "4e", 0.2454, 0.2273, 0.1376], ["P", "4e", 0.2526, 0.0021, 0.684], ["P", "4e", 0.2792, 0.0822, 0.859], ["P", "4e", 0.3796, 0.7079, 0.7287], ["P", "4e", 0.3888, 0.6758, 0.5485], ["P", "4e", 0.4266, 0.5516, 0.8186]], "relaxed_in": "r²SCAN", "starting_structure": "a calculated one from the Materials Project", "slab": {"atoms": 102, "thickness_A": 29.7, "surface_cell": {"a": 6.39, "b": 12.8, "gamma": 90.0}}}, "values": {"mean_surface_energy_J_per_m2": null, "ionisation_energy_eV": null, "electron_affinity_eV": null}, "ground_state": {"method": "r²SCAN", "program": "dft", "energy_above_hull_meV_per_atom": 3, "magnetic_order": "none"}, "notes_on_the_results": {"notes": ["As cut, the slab has an electric field inside, from a polar cut or from charge that passes between its sides, and it wasn't relaxed. Another termination of this face needn't have one. Such a field tilts a slab's levels, and makes its energy depend on its thickness. So its figures are unreliable, and none is given as a value.", "The cut breaks 9.8 Sr–P (3.16 to 3.30 Å) bonds per nm², besides 1.2 Sr–P (3.63 Å) contacts, for the two new faces together."], "on_the_method": {"known_error": "None applies, since it gives no value."}}, "run_times": {"this_property": ["The learned potential PET-OMat, first guess at the structure, which DFT may not use (34 atoms): 11 s on 4 vCPUs (AMD EPYC).", "The learned potential PET-OMat, screening and relaxations of candidate slabs, 3 runs (at most 128 atoms): from 84 s (1 face) to 5.0 min (12 faces) on 16 vCPUs, summing to 8.1 min.", "r²SCAN relaxation in a fixed cell (68 atoms, 3 k-points, cell with vacuum, 6 steps): 4 s on one H100 GPU.", "r²SCAN single point, 2 runs: 27 s (34 atoms, 32 k-points) and 82 s (68 atoms, 8 k-points, cell with vacuum) on 4 vCPUs.", "r²SCAN relaxation in a fixed cell, 5 runs (cell with vacuum): from 61 s (102 atoms, 3 k-points, 7 steps) to 2.7 min (102 atoms, 6 k-points, 10 steps) on 16 vCPUs (Intel Xeon), summing to 7.9 min.", "r²SCAN single point, 11 runs: from 15 s (34 atoms, 24 k-points) to 8.0 min (102 atoms, 45 k-points, cell with vacuum) on 16 vCPUs (Intel Xeon), summing to 20 min.", "r²SCAN single point with band energies, 3 runs (cell with vacuum): from 2.5 min (102 atoms, 8 k-points, bands at 17 k-points) to 4.8 min (136 atoms, 6 k-points, bands at 14 k-points) on 16 vCPUs (Intel Xeon), summing to 12 min.", "r²SCAN single point with band energies, 2 runs (34 atoms, 12 k-points, bands at 1 k-point): 28 to 30 s each on 4 vCPUs (Intel Xeon).", "HSE06 single point with band energies (34 atoms, 12 k-points, bands at 6 k-points): 30 s on 32 vCPUs (AMD EPYC).", "HSE06 single point (68 atoms, 2 k-points, cell with vacuum): 78 s on 16 vCPUs (Intel Xeon).", "Together these used 14 vCPU-hours and 4 s of an H100.", "These runs were for 4 cuts of its faces together."]}}